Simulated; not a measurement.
{"formula": "CsLiHgTe2", "space_group": "I-4m2", "property": "point defect", "of": {"defect": "N on Te's site"}, "method": {"name": "HSE06 supercell at one k-point, with the atoms held where r²SCAN+rVV10 left them after a search in PBEsol, and corrected for its size", "program": "VASP 6.6.1, with our DFT code for the band gap and the permittivities, and pydefect 0.10.1 for the correction"}, "notes": ["Charges from +1 to −1 were calculated, in a supercell of 50 atoms whose images lie 10.7 Å apart. There, at one mean-value k-point, away from Γ, VASP relaxed nine defect structures with PBEsol, and then, with r²SCAN+rVV10, the best at each charge that the defect held. A relaxation stops, often at its first step in the second functional, once it is predicted to gain under 4 meV more in the first or 8 meV in the second, and that gain is counted. One that runs out of steps may have up to 50 meV left. The size correction (after Kumagai and Oba) uses a static permittivity of 10.1 to 13.8 by axis.", "Only the nearest neighbours are listed, so longer bonds may be left out.", "The remaining notes are on the crystal's structure and ground state.", "Without spin–orbit coupling, a narrow gap in r²SCAN+rVV10 of a compound of Sb, Te, Hg or Tl can be too wide as well as too narrow.", "With spin–orbit coupling a gap in r²SCAN+rVV10 is usually too narrow, so it needn't be nearer the real one than the gap without."], "caution": "The crystal's structure or ground state is in some doubt; see the notes after the results.", "values": {"host_band_gap_eV": 1.5, "stable_charges": [0, -1], "transition_levels": [{"charges": "0/-1", "above_valence_band_eV": 1.13, "below_conduction_band_eV": 0.38}]}, "structure": {"cell": {"a": 4.621, "c": 15.528}, "sites": [["Cs", "2a", 0, 0, 0], ["Li", "2c", 0, 0.5, 0.25], ["Hg", "2d", 0, 0.5, 0.75], ["Te", "4e", 0, 0, 0.3593]], "relaxed_in": "r²SCAN+rVV10", "starting_structure": "a guess, made by putting other elements into another crystal's structure, and relaxing or resizing it with learned potentials"}, "ground_state": {"method": "r²SCAN+rVV10", "program": "our DFT code", "energy_above_hull_meV_per_atom": 0, "magnetic_order": "none"}, "notes_on_the_results": {"notes": ["VASP then ran HSE06 on three of the defect's structures and on the perfect cell, with the atoms held. Those are the states that were stable in r²SCAN or might become so, and the hybrid hasn't tested any other charge. The valence-band top is the perfect cell's highest level, moved by r²SCAN's step from its k-point to the true top, and the gap of 1.5 eV is HSE06's by our DFT code. These values leave out spin–orbit coupling, which narrows the ground state's gap by 0.22 eV.", "As the Fermi level rises through the gap, the defect's charge goes from 0 to −1. (0/−1) lies 1.13 eV above the valence-band top and 0.38 eV below the conduction-band bottom. No positive state was found to be stable in the gap (though the crossing (+1/0) lies only 0.07 eV inside the valence band).", "Counting from the valence-band top, the study from r²SCAN+rVV10's energies, in the same gap, has (0/−1) at 0.96 eV.", "At a charge of −1, it has 2 Li at 2.09 Å, 2 Hg at 2.22 Å and 3 Cs at 4.01 to 4.12 Å, where Te had 2 Li at 2.87 Å, 2 Hg at 2.87 Å and 4 Cs at 3.93 Å (of which 1 Cs is now 4.14 Å away), and lies 0.4 Å off the site. At a charge of 0, with one unpaired electron and 88% of the atoms' spin on one N, it has 2 Li at 2.06 Å and 2 Hg at 2.23 Å, where Te had 2 Li at 2.87 Å, 2 Hg at 2.87 Å and 4 Cs at 3.93 Å (of which 4 Cs are now 4.65 to 4.69 Å away), and lies 1.1 Å off the site.", "The remaining notes are on the crystal's structure and ground state.", "Learned potentials relaxed some other structures of this formula and put them higher, and DFT didn't calculate them, so one may still be lower."], "on_the_method": {"known_error": "Only two deep acceptors' levels were checked, which were 0.06 and 0.13 eV deeper than measured."}}, "run_times": {"this_property": ["Our DFT code, r²SCAN single point, 2 runs (5 atoms): 5 s (75 k-points) and 7 s (243 k-points) on 4 vCPUs (Intel Xeon).", "Our DFT code, r²SCAN single point with band energies, 3 runs (5 atoms): from 9 s (75 k-points, bands at 3 k-points) to 16 s (75 k-points, bands at 54 k-points) on 4 vCPUs (Intel Xeon), summing to 36 s.", "Our DFT code, HSE06 single point (5 atoms, 147 k-points): 51 s on 16 vCPUs (Intel Xeon).", "Our DFT code, r²SCAN DFPT Γ-point phonons, permittivity and Born charges with their ground state (5 atoms, 147 k-points, 588-point k-mesh for the density and further k-points of its own for the field's response): 61 s on 16 vCPUs (Intel Xeon).", "pydefect, finite-size charge corrections, 11 runs: 2 to 3 s each on 4 vCPUs (AMD EPYC), summing to 28 s.", "Its runs, timed or not, include those on the perfect crystal, and the semilocal search for the defect's structures."]}}